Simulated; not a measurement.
{"step": "cyclo[CH2CH2CH2CH2CH2CH]* → cyclo[CH2CH2CH2CH2CHCH]* + H*", "face": "tetragonal MoSi₂(110)", "about": "Part of a network of reactions for the thermal atomic layer deposition of MoSi2 on itself. The slab was cut from the crystal at rev-vdW-DF2's lattice (a = 3.215, c = 7.867 Å), and is 6.8 Å thick, with its lowest 50% of atoms held and Mo and Si outermost. In rev-vdW-DF2 its surface energy is 8% above that of the lowest face that was tried, (112), at chemical potentials midway between those of the film's equilibria with its two neighbouring solids. In rev-vdW-DF2's tests of this slab with Cl, CO and an adatom, a finer k-mesh than the energies' moved an energy of adsorption by up to 0.005 eV (0.2%), a wider cell (where the site was the same) by 0.007 eV (0.3%), and more held layers by 0.04 eV (2.1%), where the percentages are of those energies' mean size. The film is taken to be this form of the crystal, though it may grow in another, or be amorphous.", "method": "Plane-wave PAW DFT in our DFT code. rev-vdW-DF2 made the structures and vibrations, from starts that learned potentials proposed, and r²SCAN+rVV10, optB88-vdW and RPBE are single points on those structures. optB88-vdW is close kin to rev-vdW-DF2, so their agreement shows little, and RPBE has no dispersion, so it binds large fragments too weakly. A star marks what is adsorbed. Each fragment is alone in its cell on a clean face, where a film that grows is crowded and rough. Energies are electronic, with no zero-point energy unless they say so. The slab is Mo28Si56, with its lowest 42 atoms held, in a cell of 1.25 nm² by 25 Å, with a dipole correction. Its k-mesh is 2×2 shifted for structures and 3×3 for energies, which are extrapolated from a Gaussian smearing of 0.2 eV. Each energy had a search for lower electronic states. rev-vdW-DF2's also tested for a magnet, and the other methods have spin only where it found one. Wavenumbers are with the slab held still, so by the reduced mass the stretch of a bond to one of its atoms is too low, by up to about half where that atom is much the lighter. Reactants and products are each at their lowest found, and apart, from runs that aren't among those timed here. Atoms count as bonded within 1.22 times the sum of their covalent radii plus 0.1 Å, and hollows of different stacking aren't told apart.", "search": "The learned potential PET-MAD began 18 scans and 40 guesses with the bonds half made, and refined the lowest, which it also tried at 24 other places. Another learned potential climbed from 32 copies of the lowest tops. DFT tried 3 of the lowest paths, and a lower one may exist. Moves between sites and conformers are taken to be faster than the step. One calculator jumped between all these structures, which is the likely cause of any warning on its trajectory's energy.", "known_errors": ["Against 15 barriers of small molecules on Ru, Rh, Ir and NiAl, derived from measurements (three are those of functionals that match molecular beams, one of them RPBE), the mean absolute error was 0.41 eV (46% of the mean size) in rev-vdW-DF2, 0.50 (55%) in r²SCAN+rVV10, 0.35 (39%) in optB88-vdW and 0.16 (18%) in RPBE. On average rev-vdW-DF2 put the 7 from the gas 0.56 eV (77%) too low, the 5 splittings on the surface 0.29 eV (31%) too low and the 3 recombinations 0.28 eV (22%) too high. In rev-vdW-DF2, 29 differences between them of over 0.2 eV (0.87 on average) were 58% off, and 86% had the right sign. So rev-vdW-DF2 missed our pass mark (0.2 eV and 25%, with differences under 50% off and 85% right in sign). RPBE met it. Trends between faces are barely tested. No measured case had a halogen, a precursor or a large ligand, or was on Mo or a silicide.", "A random 162 steps were searched again on PET-MAD alone, about three times as hard and from another seed. In rev-vdW-DF2 its top was over 0.1 eV lower (about 14% of a typical barrier) in 24, and that much higher in 11. Only 10 of the lower ones were converged saddles that lead to the products, and those were at most 0.5 eV lower.", "As a test of the program alone, VASP made r²SCAN+rVV10 single points on the same structures for 1099 steps of smaller fragments without spin. Its barriers differed from our DFT code's by a mean 0.004 eV (0.6% of their mean size), and by at most 0.03."], "outcome": "The top is a saddle that was converged on DFT's forces, with a negative curvature along its mode. DFT relaxations from its two sides gave the structures before and after it. Those could stop at 0.05 eV/Å, so either may be a shelf and no true minimum.", "top_above_the_reactants_eV": {"rev-vdW-DF2": 0.7, "r²SCAN+rVV10": 0.74, "optB88-vdW": 0.84, "RPBE": 0.78, "range": "0.14 eV, 18% of their mean size (0.14 eV without RPBE)"}, "reaction_energy_eV": {"rev-vdW-DF2": -0.14, "r²SCAN+rVV10": -0.24, "optB88-vdW": 0.01, "RPBE": 0.12, "range": "0.36 eV, 282% of their mean size (0.25 eV without RPBE)", "signs": "differ, but only by RPBE's"}, "rates": {"about": "By transition-state theory, at kT/h over the highest in free energy of the top and the two sides, with no tunnelling, diffusion or count of equivalent paths. Where two fragments meet, a constant is per site, and is to be multiplied by both coverages. The adsorbate's atoms vibrate harmonically on a rigid slab, with imaginary modes and those under 50 cm⁻¹ raised to that, which understates the entropy of what is loosely bound.", "°C": [200, 300, 400], "forward": {"rev-vdW-DF2_zero_point_change_to_the_top_eV": -0.12, "rev-vdW-DF2_prefactor_over_the_top_at_300_°C_per_s": "1.4e+13", "log10_rate_constant_per_s": {"rev-vdW-DF2": [6.8, 8.0, 8.8], "r²SCAN+rVV10": [6.4, 7.7, 8.5], "optB88-vdW": [5.4, 6.8, 7.8], "RPBE": [5.9, 7.3, 8.2], "range": [1.4, 1.2, 1.0], "range_without_RPBE": [1.4, 1.2, 1.0]}}, "backward": {"rev-vdW-DF2_zero_point_change_to_the_top_eV": 0.06, "rev-vdW-DF2_prefactor_over_the_top_at_300_°C_per_s": "2.7e+13", "log10_rate_constant_per_s": {"rev-vdW-DF2": [3.7, 5.4, 6.6], "r²SCAN+rVV10": [2.2, 4.2, 5.6], "optB88-vdW": [3.9, 5.6, 6.8], "RPBE": [5.7, 7.1, 8.0], "range": [3.5, 2.9, 2.4], "range_without_RPBE": [1.7, 1.4, 1.2]}}}, "in_rev-vdW-DF2": {"apart": {"cyclo[CH2CH2CH2CH2CH2CH]*": "C to 1 Si; H to 1 Mo", "cyclo[CH2CH2CH2CH2CHCH]*": "C to 1 Mo and 1 Si (×2); H to 1 Mo (×2)", "H*": "H to 1 Mo"}, "along_the_path": {"before": {"eV_against_the_top_on_the_structures_mesh": -0.19, "parting_C3–H4_Å": 1.19, "bonded": "C to 1 Mo (×2); H to 1 Mo"}, "top": {"eV_against_the_top_on_the_structures_mesh": 0.0, "parting_C3–H4_Å": 1.66, "bonded": "C to 1 Mo (×2); H to 1 Mo and 1 Si"}, "after": {"eV_against_the_top_on_the_structures_mesh": -0.03, "parting_C3–H4_Å": 2.07, "bonded": "C to 1 Mo; H to 1 Mo and 1 Si"}}, "at_the_top": {"bonds_to_the_slab_Å": {"C1–Mo(s)": [2.53], "C3–Mo(s)": [2.51], "H4–Mo(s)": [1.79], "H4–Si(s)": [1.82]}, "own_bonds_Å": {"C1–C3": 1.42, "C3–C6": 1.53, "C6–C9": 1.53, "C9–C12": 1.53, "C1–C15": 1.51, "C12–C15": 1.53}, "bader_charge_e": -0.45, "bader_charges_e": {"C1": -0.16, "C3": -0.11, "C6": 0.04, "C9": 0.05, "C12": 0.04, "C15": 0.03}, "work_function_eV": {"clean": 4.45, "with_it": 3.94}, "d_band_centre_of_the_bonded_atoms_when_clean_eV": -0.11, "largest_move_of_a_slab_atom_Å": 0.17, "wavenumbers_cm-1": "422i 42 57 95 109 158 236 320 344 410 444 489 638 659 783 803 849 868 878 918 974 1029 1042 1050 1081 1116 1140 1194 1233 1257 1303 1316 1318 1329 1344 1395 1415 1429 1437 1441 1607 2833 2878 2891 2896 2920 2965 2968 2972 2997 3011", "structure_Å": "C1 0.00 0.00 2.39; H2 1.05 -0.30 2.35; C3 -0.23 1.39 2.53; H4 -0.61 2.28 1.19; H5 0.68 2.00 2.62; C6 -1.44 1.92 3.30; H7 -1.14 2.85 3.82; H8 -2.25 2.21 2.61; C9 -2.00 0.89 4.28; H10 -1.29 0.74 5.12; H11 -2.93 1.27 4.72; C12 -2.23 -0.44 3.56; H13 -2.91 -0.27 2.71; H14 -2.72 -1.17 4.22; C15 -0.90 -1.01 3.08; H16 -0.33 -1.39 3.95; H17 -1.07 -1.90 2.44; Mo(s) -0.31 0.94 0.06; Si(s) -1.15 3.52 -0.03"}}, "run_times": ["a search for a fragment's poses with the learned potential PET-MAD (101 atoms): 581 s on 16 vCPUs (AMD EPYC).", "a search for a step's saddles with the learned potential PET-MAD (101 atoms): 1,738 s on 16 vCPUs (AMD EPYC).", "rev-vdW-DF2 search for a saddle and its ends in our DFT code, with the learned potential PET-MAD choosing the steps, 2 runs (101 atoms): 251 to 1,122 s each on 16 vCPUs (AMD EPYC, Intel Xeon).", "rev-vdW-DF2 relaxation of a slab in our DFT code (84 atoms): 23 s on 16 vCPUs (AMD EPYC).", "rev-vdW-DF2 single point on a slab in our DFT code, with a search for lower electronic states, 3 runs (84 to 101 atoms): 23 to 526 s each on 16 vCPUs (AMD EPYC, Intel Xeon).", "r²SCAN+rVV10 single point on a slab in our DFT code, with a search for lower electronic states, 2 runs (84 to 101 atoms): 89 to 159 s each on 16 vCPUs (AMD EPYC).", "optB88-vdW single point on a slab in our DFT code, with a search for lower electronic states, 2 runs (84 to 101 atoms): 34 to 156 s each on 16 vCPUs (AMD EPYC, Intel Xeon).", "RPBE single point on a slab in our DFT code, with a search for lower electronic states, 2 runs (84 to 101 atoms): 37 to 79 s each on 16 vCPUs (AMD EPYC, Intel Xeon).", "searches for saddles and their ends with a learned potential, and not DFT (101 atoms): 13 s on one shared H100.", "rev-vdW-DF2 force constants of an adsorbate by finite differences in our DFT code, 3 runs (101 atoms): 387 to 1,972 s each on 16 vCPUs (AMD EPYC, Intel Xeon)."]}